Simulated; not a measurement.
{"material": "monolayer ZrS₃ on TiN(100)", "family": "contacts to monolayer semiconductors", "design": {"channel": "ZrS3", "contact": "TiN", "face": null}, "system": "monolayer ZrS₃ on TiN(100)", "channel": "ZrS₃", "contact": "TiN", "contact_structure": "rock salt", "contact_face": "(100)", "method": "One unstrained sheet on a slab of the contact, relaxed in r²SCAN+rVV10 by our DFT code, with 0.1 eV of Gaussian smearing, from a structure that the learned potential PET-MAD had chosen and relaxed. The free sheet's HSE06 band edges, with spin–orbit shifts from r²SCAN in VASP, are placed by the electrostatic potential at the sheet's innermost atoms. The values are the cells' weighted mean.", "check_against_measurements": {"summary": "Against published spectra of 18 monolayers on clean conductors (such as those of Bruix et al.), hole barriers were 0.20 eV off (root mean square, and 0.64 at worst), and the change from one channel to another 0.13 eV off, while three monolayer transistors' electron barriers (Xing et al. and Liu et al.) were 0.16 to 0.63 eV under the calculated ones. The change from one contact to another is much less sure: in those spectra it was 0.23 eV off, no better than predicting no change (0.20), and in devices, mostly of thicker flakes that were calculated as one sheet, it was 0.34 eV off against 0.42, a gain that rests on one laboratory's series, with only 5 of 14 large calculated changes measured at half their size or more. One more measured contact gave no result, as its relaxation didn't settle. A later comparison, with one spectrum each of MoSSe, WSSe, PtTe₂, phosphorene, arsenene and PbI₂ (such as that of Sakano et al.), was worse: their hole barriers were 0.38 eV off (0.73 for phosphorene), and a change of channel 0.41 eV, against 0.73 for predicting none. Beyond those, only the dichalcogenides of Mo and W, PtSe₂, InSe and GaSe were compared. The other properties, the metallic compounds and most of the other contacts weren't.", "properties": {"electron barrier": {"bar": "missed, with an error of 0.23 eV in a change of contact in spectra, against 0.20 for predicting no change, though it met the bar in devices and, over all the spectra, for a change of channel", "least_change_taken_as_resolved": "0.45 eV"}, "hole barrier": {"bar": "missed, with an error of 0.23 eV in a change of contact in spectra, against 0.20 for predicting no change, though it met the bar in devices and, over all the spectra, for a change of channel", "least_change_taken_as_resolved": "0.45 eV"}}, "failed": {"a barrier's change between two contacts, against spectra": "an error in a change of 0.23 eV, against a bar of 0.40 and 0.20 for predicting no change, though it beat that against devices"}}, "limits": "This is an ideal, clean and static contact to an undoped sheet, unlike a metal that is evaporated straight onto one. The free sheet's edges are moved rigidly, which leaves out the contact's screening of the gap and the mixing of their states. Barriers read from transistors can be far lower. Only pure Fe, Co and Ni have spin, and no charge density wave is looked for, though a contact's free top layer can relax into one. The sheet can shift one thin slab's work function by up to about 0.3 eV.", "caution": "Some of these results are doubtful; see the notes after them.", "definitions": "The electron barrier is the sheet's conduction edge less the Fermi level, and the hole barrier the Fermi level less its valence edge. The spacing is between the two facing planes of atoms. The work of separation parts the two without letting either relax.", "free_sheet": {"structure": "ZrSe₃ type", "lattice_A": [3.635, 5.155], "ionisation_energy_eV": 6.634, "electron_affinity_eV": 4.61}, "values": {"electron_barrier_eV": 0.525, "hole_barrier_eV": 1.499, "work_function_of_slab_underside_eV": 2.832, "vacuum_level_change_on_adding_sheet_eV": 2.341, "rigid_work_of_separation_J_per_m2": 2.598, "spacing_between_outer_planes_A": 2.587}, "cells": [{"contact_thickness": "5 planes", "contact_strains": [0.0123, -0.0428], "area_A2": 112.42, "weight": 0.5, "values": {"electron_barrier_eV": 0.557, "hole_barrier_eV": 1.467, "work_function_of_slab_underside_eV": 2.826, "vacuum_level_change_on_adding_sheet_eV": 2.379, "rigid_work_of_separation_J_per_m2": 2.591, "spacing_between_outer_planes_A": 2.587}, "largest_force_eV_per_A": 0.039, "structure_from_learned_potential": {"cell_A": [[0.0, 10.31, 0.0], [-10.904, 0.0, 0.0], [0.0, 0.0, 31.489]], "symbols": ["Zr", "Zr", "S", "S", "S", "S", "S", "S", "Zr", "Zr", "S", "S", "S", "S", "S", "S", "Zr", "Zr", "S", "S", "S", "S", "S", "S", "Zr", "Zr", "S", "S", "S", "S", "S", "S", "Zr", "Zr", "S", "S", "S", "S", "S", "S", "Zr", "Zr", "S", "S", "S", "S", "S", "S", "Ti", "Ti", "Ti", "Ti", "Ti", "Ti", "Ti", "Ti", "Ti", "Ti", "Ti", "Ti", "Ti", "N", "N", "N", "N", "N", "N", "N", "N", "N", "N", "N", "N", "N", "Ti", "Ti", "Ti", "Ti", "Ti", "Ti", "Ti", "Ti", "Ti", "Ti", "Ti", "Ti", "Ti", "N", "N", "N", "N", "N", "N", "N", "N", "N", "N", "N", "N", "N", "Ti", "Ti", "Ti", "Ti", "Ti", "Ti", "Ti", "Ti", "Ti", "Ti", "Ti", "Ti", "Ti", "N", "N", "N", "N", "N", "N", "N", "N", "N", "N", "N", "N", "N", "Ti", "Ti", "Ti", "Ti", "Ti", "Ti", "Ti", "Ti", "Ti", "Ti", "Ti", "Ti", "Ti", "N", "N", "N", "N", "N", "N", "N", "N", "N", "N", "N", "N", "N", "Ti", "Ti", "Ti", "Ti", "Ti", "Ti", "Ti", "Ti", "Ti", "Ti", "Ti", "Ti", "Ti", "N", "N", "N", "N", "N", "N", "N", "N", "N", "N", "N", "N", "N"], "positions_A": [[-8.807, 0.398, 22.947], [-6.99, 2.952, 20.178], [-8.916, 2.066, 18.333], [-6.989, 1.44, 24.478], [-8.705, 4.101, 18.677], [-6.991, 4.522, 24.451], [-8.822, 2.967, 21.979], [-6.957, 5.554, 21.008], [-8.807, 5.553, 22.898], [-6.992, 8.138, 20.128], [-8.915, 7.0, 18.673], [-6.994, 6.598, 24.444], [-8.703, 9.037, 18.334], [-6.986, 9.671, 24.489], [-8.792, 8.137, 21.978], [-7.021, 10.695, 21.026], [-5.176, 0.398, 22.931], [-3.375, 2.98, 20.149], [-5.246, 1.746, 18.771], [-3.356, 1.437, 24.473], [-5.129, 3.764, 18.32], [-3.359, 4.515, 24.457], [-5.171, 2.988, 21.992], [-3.353, 5.551, 20.965], [-5.168, 5.561, 22.908], [-3.337, 8.124, 20.155], [-5.325, 7.117, 18.4], [-3.354, 6.592, 24.452], [-4.993, 9.167, 18.478], [-3.357, 9.67, 24.478], [-5.174, 8.133, 21.958], [-3.355, 10.707, 21.067], [-1.534, 0.398, 22.931], [0.28, 2.968, 20.13], [-1.72, 1.929, 18.477], [0.274, 1.437, 24.484], [-1.39, 3.979, 18.399], [0.283, 4.509, 24.449], [-1.538, 2.97, 21.958], [0.248, 5.551, 21.009], [-1.542, 5.544, 22.91], [0.28, 8.154, 20.177], [-1.582, 7.338, 18.32], [0.279, 6.585, 24.448], [-1.474, 9.356, 18.776], [0.277, 9.668, 24.482], [-1.538, 8.116, 21.994], [0.313, 10.719, 21.025], [-6.699, 0.799, 15.512], [-9.22, 2.368, 15.585], [-0.011, -0.009, 15.512], [-2.502, 1.585, 15.554], [-5.032, 3.187, 15.584], [-7.56, 4.753, 15.521], [-10.053, 6.347, 15.521], [-0.846, 3.965, 15.573], [-3.356, 5.55, 15.499], [-5.862, 7.134, 15.572], [-8.392, 8.733, 15.585], [-1.676, 7.914, 15.584], [-4.207, 9.513, 15.555], [-7.959, 6.741, 15.654], [-10.49, 8.324, 15.66], [-1.256, 5.935, 15.618], [-3.767, 7.533, 15.643], [-6.301, 9.123, 15.643], [-8.806, 0.396, 15.619], [-0.406, 1.979, 15.642], [-2.102, 9.91, 15.658], [-4.606, 1.192, 15.657], [-7.121, 2.779, 15.659], [-9.652, 4.362, 15.655], [-2.941, 3.569, 15.643], [-5.453, 5.166, 15.617], [-6.291, 9.12, 13.488], [-8.807, 0.396, 13.488], [-10.485, 8.327, 13.488], [-2.097, 9.913, 13.488], [-4.613, 1.19, 13.488], [-7.13, 2.776, 13.488], [-9.646, 4.362, 13.488], [-0.419, 1.983, 13.488], [-2.936, 3.569, 13.488], [-5.452, 5.155, 13.488], [-7.968, 6.741, 13.488], [-1.258, 5.948, 13.488], [-3.774, 7.534, 13.488], [-7.549, 4.758, 13.494], [-10.065, 6.344, 13.494], [-0.839, 3.965, 13.494], [-3.355, 5.551, 13.494], [-5.871, 7.137, 13.494], [-8.388, 8.724, 13.494], [0.0, 0.0, 13.494], [-1.678, 7.93, 13.494], [-4.194, 9.517, 13.494], [-6.71, 0.793, 13.494], [-9.226, 2.379, 13.494], [-2.516, 1.586, 13.494], [-5.033, 3.172, 13.494], [-5.871, 7.137, 11.358], [-8.388, 8.724, 11.358], [-10.065, 6.344, 11.358], [-1.678, 7.93, 11.358], [-4.194, 9.517, 11.358], [-6.71, 0.793, 11.358], [-9.226, 2.379, 11.358], [-10.904, 10.31, 11.358], [-2.516, 1.586, 11.358], [-5.033, 3.172, 11.358], [-7.549, 4.758, 11.358], [-0.839, 3.965, 11.358], [-3.355, 5.551, 11.358], [-7.13, 2.776, 11.35], [-9.646, 4.362, 11.35], [-0.419, 1.983, 11.35], [-2.936, 3.569, 11.35], [-5.452, 5.155, 11.35], [-7.968, 6.741, 11.35], [-10.485, 8.327, 11.35], [-1.258, 5.948, 11.35], [-3.774, 7.534, 11.35], [-6.291, 9.12, 11.35], [-8.807, 0.396, 11.35], [-2.097, 9.913, 11.35], [-4.613, 1.19, 11.35], [-5.452, 5.155, 9.225], [-7.968, 6.741, 9.225], [-9.646, 4.362, 9.225], [-1.258, 5.948, 9.225], [-3.774, 7.534, 9.225], [-6.291, 9.12, 9.225], [-8.807, 0.396, 9.225], [-10.485, 8.327, 9.225], [-2.097, 9.913, 9.225], [-4.613, 1.19, 9.225], [-7.13, 2.776, 9.225], [-0.419, 1.983, 9.225], [-2.936, 3.569, 9.225], [-6.71, 0.793, 9.219], [-9.226, 2.379, 9.219], [0.0, 0.0, 9.219], [-2.516, 1.586, 9.219], [-5.033, 3.172, 9.219], [-7.549, 4.758, 9.219], [-10.065, 6.344, 9.219], [-0.839, 3.965, 9.219], [-3.355, 5.551, 9.219], [-5.871, 7.137, 9.219], [-8.388, 8.724, 9.219], [-1.678, 7.93, 9.219], [-4.194, 9.517, 9.219], [-5.033, 3.172, 7.206], [-7.549, 4.758, 7.206], [-9.226, 2.379, 7.206], [-0.839, 3.965, 7.206], [-3.355, 5.551, 7.206], [-5.871, 7.137, 7.206], [-8.388, 8.724, 7.206], [-10.065, 6.344, 7.206], [-1.678, 7.93, 7.206], [-4.194, 9.517, 7.206], [-6.71, 0.793, 7.206], [-10.904, 0.0, 7.206], [-2.516, 1.586, 7.206], [-6.291, 9.12, 7.0], [-8.807, 0.396, 7.0], [-10.485, 8.327, 7.0], [-2.097, 9.913, 7.0], [-4.613, 1.19, 7.0], [-7.13, 2.776, 7.0], [-9.646, 4.362, 7.0], [-0.419, 1.983, 7.0], [-2.936, 3.569, 7.0], [-5.452, 5.155, 7.0], [-7.968, 6.741, 7.0], [-1.258, 5.948, 7.0], [-3.774, 7.534, 7.0]]}, "structure_after_dft": {"cell_A": [[0.0, 10.31, 0.0], [-10.904, 0.0, 0.0], [0.0, 0.0, 31.489]], "symbols": ["Zr", "Zr", "S", "S", "S", "S", "S", "S", "Zr", "Zr", "S", "S", "S", "S", "S", "S", "Zr", "Zr", "S", "S", "S", "S", "S", "S", "Zr", "Zr", "S", "S", "S", "S", "S", "S", "Zr", "Zr", "S", "S", "S", "S", "S", "S", "Zr", "Zr", "S", "S", "S", "S", "S", "S", "Ti", "Ti", "Ti", "Ti", "Ti", "Ti", "Ti", "Ti", "Ti", "Ti", "Ti", "Ti", "Ti", "N", "N", "N", "N", "N", "N", "N", "N", "N", "N", "N", "N", "N", "Ti", "Ti", "Ti", "Ti", "Ti", "Ti", "Ti", "Ti", "Ti", "Ti", "Ti", "Ti", "Ti", "N", "N", "N", "N", "N", "N", "N", "N", "N", "N", "N", "N", "N", "Ti", "Ti", "Ti", "Ti", "Ti", "Ti", "Ti", "Ti", "Ti", "Ti", "Ti", "Ti", "Ti", "N", "N", "N", "N", "N", "N", "N", "N", "N", "N", "N", "N", "N", "Ti", "Ti", "Ti", "Ti", "Ti", "Ti", "Ti", "Ti", "Ti", "Ti", "Ti", "Ti", "Ti", "N", "N", "N", "N", "N", "N", "N", "N", "N", "N", "N", "N", "N", "Ti", "Ti", "Ti", "Ti", "Ti", "Ti", "Ti", "Ti", "Ti", "Ti", "Ti", "Ti", "Ti", "N", "N", "N", "N", "N", "N", "N", "N", "N", "N", "N", "N", "N"], "positions_A": [[-8.801, 0.402, 22.557], [-6.996, 3.052, 19.738], [-8.908, 1.87, 18.243], [-6.988, 1.423, 24.14], [-8.77, 4.48, 18.467], [-6.98, 4.528, 24.197], [-8.792, 2.991, 21.66], [-6.957, 5.577, 20.799], [-8.8, 5.557, 22.631], [-7.006, 8.102, 19.792], [-8.826, 6.634, 18.468], [-6.988, 6.602, 24.198], [-8.697, 9.241, 18.246], [-6.983, 9.663, 24.123], [-8.81, 8.123, 21.662], [-6.993, 10.71, 20.701], [-5.171, 0.394, 22.558], [-3.449, 3.007, 19.792], [-5.297, 1.712, 18.321], [-3.354, 1.438, 24.126], [-5.145, 4.433, 18.41], [-3.35, 4.52, 24.205], [-5.212, 2.986, 21.679], [-3.349, 5.558, 20.773], [-5.16, 5.568, 22.638], [-3.249, 8.108, 19.789], [-5.188, 7.011, 18.267], [-3.347, 6.596, 24.205], [-5.009, 9.249, 18.291], [-3.342, 9.678, 24.128], [-5.13, 8.132, 21.638], [-3.348, 10.712, 20.716], [-1.526, 0.411, 22.557], [0.309, 3.012, 19.79], [-1.694, 1.87, 18.29], [0.286, 1.453, 24.123], [-1.512, 4.101, 18.267], [0.291, 4.512, 24.198], [-1.566, 2.984, 21.638], [0.261, 5.536, 20.799], [-1.537, 5.548, 22.637], [0.298, 8.059, 19.738], [-1.554, 6.676, 18.41], [0.283, 6.586, 24.196], [-1.398, 9.397, 18.315], [0.291, 9.692, 24.14], [-1.486, 8.129, 21.678], [0.296, 10.713, 20.7], [-6.671, 0.819, 15.645], [-9.251, 2.34, 15.825], [-0.039, -0.026, 15.646], [-2.51, 1.614, 15.711], [-5.064, 3.168, 16.308], [-7.576, 4.729, 15.674], [-10.038, 6.373, 15.672], [-0.821, 3.983, 15.71], [-3.355, 5.552, 15.622], [-5.888, 7.12, 15.71], [-8.363, 8.763, 15.825], [-1.643, 7.936, 16.307], [-4.2, 9.49, 15.711], [-7.945, 6.745, 15.693], [-10.521, 8.32, 15.739], [-1.252, 5.975, 15.665], [-3.718, 7.54, 15.722], [-6.312, 9.119, 15.707], [-8.807, 0.397, 15.646], [-0.398, 1.984, 15.707], [-2.115, 9.895, 15.663], [-4.595, 1.208, 15.664], [-7.091, 2.783, 15.739], [-9.668, 4.357, 15.693], [-2.991, 3.563, 15.723], [-5.458, 5.128, 15.666], [-6.291, 9.12, 13.617], [-8.807, 0.396, 13.617], [-10.485, 8.327, 13.617], [-2.097, 9.913, 13.617], [-4.613, 1.19, 13.617], [-7.13, 2.776, 13.617], [-9.646, 4.362, 13.617], [-0.419, 1.983, 13.617], [-2.936, 3.569, 13.617], [-5.452, 5.155, 13.617], [-7.968, 6.741, 13.617], [-1.258, 5.948, 13.617], [-3.774, 7.534, 13.617], [-7.549, 4.758, 13.597], [-10.065, 6.344, 13.597], [-0.839, 3.965, 13.597], [-3.355, 5.551, 13.597], [-5.871, 7.137, 13.597], [-8.388, 8.724, 13.597], [0.0, 0.0, 13.597], [-1.678, 7.93, 13.597], [-4.194, 9.517, 13.597], [-6.71, 0.793, 13.597], [-9.226, 2.379, 13.597], [-2.516, 1.586, 13.597], [-5.033, 3.172, 13.597], [-5.871, 7.137, 11.453], [-8.388, 8.724, 11.453], [-10.065, 6.344, 11.453], [-1.678, 7.93, 11.453], [-4.194, 9.517, 11.453], [-6.71, 0.793, 11.453], [-9.226, 2.379, 11.453], [-10.904, 10.31, 11.453], [-2.516, 1.586, 11.453], [-5.033, 3.172, 11.453], [-7.549, 4.758, 11.453], [-0.839, 3.965, 11.453], [-3.355, 5.551, 11.453], [-7.13, 2.776, 11.466], [-9.646, 4.362, 11.466], [-0.419, 1.983, 11.466], [-2.936, 3.569, 11.466], [-5.452, 5.155, 11.466], [-7.968, 6.741, 11.466], [-10.485, 8.327, 11.466], [-1.258, 5.948, 11.466], [-3.774, 7.534, 11.466], [-6.291, 9.12, 11.466], [-8.807, 0.396, 11.466], [-2.097, 9.913, 11.466], [-4.613, 1.19, 11.466], [-5.452, 5.155, 9.337], [-7.968, 6.741, 9.337], [-9.646, 4.362, 9.337], [-1.258, 5.948, 9.337], [-3.774, 7.534, 9.337], [-6.291, 9.12, 9.337], [-8.807, 0.396, 9.337], [-10.485, 8.327, 9.337], [-2.097, 9.913, 9.337], [-4.613, 1.19, 9.337], [-7.13, 2.776, 9.337], [-0.419, 1.983, 9.337], [-2.936, 3.569, 9.337], [-6.71, 0.793, 9.33], [-9.226, 2.379, 9.33], [0.0, 0.0, 9.33], [-2.516, 1.586, 9.33], [-5.033, 3.172, 9.33], [-7.549, 4.758, 9.33], [-10.065, 6.344, 9.33], [-0.839, 3.965, 9.33], [-3.355, 5.551, 9.33], [-5.871, 7.137, 9.33], [-8.388, 8.724, 9.33], [-1.678, 7.93, 9.33], [-4.194, 9.517, 9.33], [-5.033, 3.172, 7.32], [-7.549, 4.758, 7.32], [-9.226, 2.379, 7.32], [-0.839, 3.965, 7.32], [-3.355, 5.551, 7.32], [-5.871, 7.137, 7.32], [-8.388, 8.724, 7.32], [-10.065, 6.344, 7.32], [-1.678, 7.93, 7.32], [-4.194, 9.517, 7.32], [-6.71, 0.793, 7.32], [-10.904, 0.0, 7.32], [-2.516, 1.586, 7.32], [-6.291, 9.12, 7.139], [-8.807, 0.396, 7.139], [-10.485, 8.327, 7.139], [-2.097, 9.913, 7.139], [-4.613, 1.19, 7.139], [-7.13, 2.776, 7.139], [-9.646, 4.362, 7.139], [-0.419, 1.983, 7.139], [-2.936, 3.569, 7.139], [-5.452, 5.155, 7.139], [-7.968, 6.741, 7.139], [-1.258, 5.948, 7.139], [-3.774, 7.534, 7.139]]}}, {"contact_thickness": "6 planes", "contact_strains": [0.0123, -0.0428], "area_A2": 112.42, "weight": 0.5, "values": {"electron_barrier_eV": 0.493, "hole_barrier_eV": 1.53, "work_function_of_slab_underside_eV": 2.838, "vacuum_level_change_on_adding_sheet_eV": 2.303, "rigid_work_of_separation_J_per_m2": 2.605, "spacing_between_outer_planes_A": 2.588}, "largest_force_eV_per_A": 0.025, "structure_from_learned_potential": {"cell_A": [[0.0, 10.31, 0.0], [-10.904, 0.0, 0.0], [0.0, 0.0, 33.632]], "symbols": ["Zr", "Zr", "S", "S", "S", "S", "S", "S", "Zr", "Zr", "S", "S", "S", "S", "S", "S", "Zr", "Zr", "S", "S", "S", "S", "S", "S", "Zr", "Zr", "S", "S", "S", "S", "S", "S", "Zr", "Zr", "S", "S", "S", "S", "S", "S", "Zr", "Zr", "S", "S", "S", "S", "S", "S", "Ti", "Ti", "Ti", "Ti", "Ti", "Ti", "Ti", "Ti", "Ti", "Ti", "Ti", "Ti", "Ti", "N", "N", "N", "N", "N", "N", "N", "N", "N", "N", "N", "N", "N", "Ti", "Ti", "Ti", "Ti", "Ti", "Ti", "Ti", "Ti", "Ti", "Ti", "Ti", "Ti", "Ti", "N", "N", "N", "N", "N", "N", "N", "N", "N", "N", "N", "N", "N", "Ti", "Ti", "Ti", "Ti", "Ti", "Ti", "Ti", "Ti", "Ti", "Ti", "Ti", "Ti", "Ti", "N", "N", "N", "N", "N", "N", "N", "N", "N", "N", "N", "N", "N", "Ti", "Ti", "Ti", "Ti", "Ti", "Ti", "Ti", "Ti", "Ti", "Ti", "Ti", "Ti", "Ti", "N", "N", "N", "N", "N", "N", "N", "N", "N", "N", "N", "N", "N", "Ti", "Ti", "Ti", "Ti", "Ti", "Ti", "Ti", "Ti", "Ti", "Ti", "Ti", "Ti", "Ti", "N", "N", "N", "N", "N", "N", "N", "N", "N", "N", "N", "N", "N", "Ti", "Ti", "Ti", "Ti", "Ti", "Ti", "Ti", "Ti", "Ti", "Ti", "Ti", "Ti", "Ti", "N", "N", "N", "N", "N", "N", "N", "N", "N", "N", "N", "N", "N"], "positions_A": [[-6.859, 8.322, 25.077], [-5.057, 10.908, 22.294], [-6.928, 9.676, 20.915], [-5.038, 9.359, 26.622], [-6.811, 11.696, 20.467], [-5.04, 12.437, 26.599], [-6.853, 10.914, 24.138], [-5.036, 13.479, 23.111], [-6.85, 13.486, 25.053], [-5.02, 16.053, 22.299], [-7.008, 15.048, 20.544], [-5.036, 14.514, 26.599], [-6.678, 17.098, 20.625], [-5.039, 17.592, 26.622], [-6.858, 16.06, 24.103], [-5.038, 18.635, 23.213], [-3.216, 8.322, 25.078], [-1.403, 10.896, 22.275], [-3.401, 9.859, 20.622], [-1.408, 9.358, 26.632], [-3.073, 11.911, 20.547], [-1.399, 12.431, 26.59], [-3.22, 10.896, 24.103], [-1.435, 13.479, 23.153], [-3.224, 13.469, 25.054], [-1.404, 16.084, 22.321], [-3.266, 15.27, 20.464], [-1.403, 14.506, 26.595], [-3.158, 17.287, 20.923], [-1.405, 17.588, 26.625], [-3.222, 16.042, 24.139], [-1.37, 18.646, 23.172], [0.415, 8.322, 25.092], [2.232, 10.88, 22.323], [0.306, 9.996, 20.477], [2.233, 9.362, 26.626], [0.515, 12.031, 20.825], [2.23, 12.444, 26.593], [0.399, 10.892, 24.124], [2.264, 13.481, 23.152], [0.414, 13.478, 25.041], [2.228, 16.067, 22.272], [0.304, 14.932, 20.814], [2.227, 14.52, 26.59], [0.517, 16.971, 20.483], [2.237, 17.592, 26.632], [0.429, 16.063, 24.123], [2.201, 18.622, 23.171], [-6.709, 0.808, 17.725], [-9.237, 2.374, 17.663], [0.006, -0.011, 17.726], [-2.524, 1.586, 17.714], [-5.033, 3.17, 17.644], [-7.54, 4.755, 17.714], [-10.069, 6.354, 17.726], [-0.827, 3.968, 17.664], [-3.354, 5.534, 17.726], [-5.884, 7.134, 17.697], [-8.377, 8.73, 17.656], [-1.688, 7.922, 17.655], [-4.18, 9.516, 17.697], [-7.979, 6.744, 17.788], [-10.484, 8.326, 17.764], [-1.263, 5.945, 17.804], [-3.779, 7.531, 17.803], [-6.284, 9.122, 17.803], [-8.799, 0.4, 17.804], [-0.426, 1.983, 17.8], [-2.084, 9.91, 17.788], [-4.618, 1.19, 17.788], [-7.13, 2.787, 17.762], [-9.636, 4.362, 17.799], [-2.933, 3.556, 17.763], [-5.444, 5.154, 17.788], [-6.291, 9.12, 15.621], [-8.807, 0.396, 15.621], [-10.485, 8.327, 15.621], [-2.097, 9.913, 15.621], [-4.613, 1.19, 15.621], [-7.13, 2.776, 15.621], [-9.646, 4.362, 15.621], [-0.419, 1.983, 15.621], [-2.936, 3.569, 15.621], [-5.452, 5.155, 15.621], [-7.968, 6.741, 15.621], [-1.258, 5.948, 15.621], [-3.774, 7.534, 15.621], [-7.549, 4.758, 15.65], [-10.065, 6.344, 15.65], [-0.839, 3.965, 15.65], [-3.355, 5.551, 15.65], [-5.871, 7.137, 15.65], [-8.388, 8.724, 15.65], [0.0, 0.0, 15.65], [-1.678, 7.93, 15.65], [-4.194, 9.517, 15.65], [-6.71, 0.793, 15.65], [-9.226, 2.379, 15.65], [-2.516, 1.586, 15.65], [-5.033, 3.172, 15.65], [-5.871, 7.137, 13.541], [-8.388, 8.724, 13.541], [-10.065, 6.344, 13.541], [-1.678, 7.93, 13.541], [-4.194, 9.517, 13.541], [-6.71, 0.793, 13.541], [-9.226, 2.379, 13.541], [-10.904, 10.31, 13.541], [-2.516, 1.586, 13.541], [-5.033, 3.172, 13.541], [-7.549, 4.758, 13.541], [-0.839, 3.965, 13.541], [-3.355, 5.551, 13.541], [-7.13, 2.776, 13.466], [-9.646, 4.362, 13.466], [-0.419, 1.983, 13.466], [-2.936, 3.569, 13.466], [-5.452, 5.155, 13.466], [-7.968, 6.741, 13.466], [-10.485, 8.327, 13.466], [-1.258, 5.948, 13.466], [-3.774, 7.534, 13.466], [-6.291, 9.12, 13.466], [-8.807, 0.396, 13.466], [-2.097, 9.913, 13.466], [-4.613, 1.19, 13.466], [-5.452, 5.155, 11.319], [-7.968, 6.741, 11.319], [-9.646, 4.362, 11.319], [-1.258, 5.948, 11.319], [-3.774, 7.534, 11.319], [-6.291, 9.12, 11.319], [-8.807, 0.396, 11.319], [-10.485, 8.327, 11.319], [-2.097, 9.913, 11.319], [-4.613, 1.19, 11.319], [-7.13, 2.776, 11.319], [-0.419, 1.983, 11.319], [-2.936, 3.569, 11.319], [-6.71, 0.793, 11.381], [-9.226, 2.379, 11.381], [0.0, 0.0, 11.381], [-2.516, 1.586, 11.381], [-5.033, 3.172, 11.381], [-7.549, 4.758, 11.381], [-10.065, 6.344, 11.381], [-0.839, 3.965, 11.381], [-3.355, 5.551, 11.381], [-5.871, 7.137, 11.381], [-8.388, 8.724, 11.381], [-1.678, 7.93, 11.381], [-4.194, 9.517, 11.381], [-5.033, 3.172, 9.234], [-7.549, 4.758, 9.234], [-9.226, 2.379, 9.234], [-0.839, 3.965, 9.234], [-3.355, 5.551, 9.234], [-5.871, 7.137, 9.234], [-8.388, 8.724, 9.234], [-10.065, 6.344, 9.234], [-1.678, 7.93, 9.234], [-4.194, 9.517, 9.234], [-6.71, 0.793, 9.234], [-10.904, 0.0, 9.234], [-2.516, 1.586, 9.234], [-6.291, 9.12, 9.209], [-8.807, 0.396, 9.209], [-10.485, 8.327, 9.209], [-2.097, 9.913, 9.209], [-4.613, 1.19, 9.209], [-7.13, 2.776, 9.209], [-9.646, 4.362, 9.209], [-0.419, 1.983, 9.209], [-2.936, 3.569, 9.209], [-5.452, 5.155, 9.209], [-7.968, 6.741, 9.209], [-1.258, 5.948, 9.209], [-3.774, 7.534, 9.209], [-4.613, 1.19, 7.208], [-7.13, 2.776, 7.208], [-8.807, 0.396, 7.208], [-0.419, 1.983, 7.208], [-2.936, 3.569, 7.208], [-5.452, 5.155, 7.208], [-7.968, 6.741, 7.208], [-9.646, 4.362, 7.208], [-1.258, 5.948, 7.208], [-3.774, 7.534, 7.208], [-6.291, 9.12, 7.208], [-10.485, 8.327, 7.208], [-2.097, 9.913, 7.208], [-5.871, 7.137, 7.0], [-8.388, 8.724, 7.0], [-10.065, 6.344, 7.0], [-1.678, 7.93, 7.0], [-4.194, 9.517, 7.0], [-6.71, 0.793, 7.0], [-9.226, 2.379, 7.0], [0.0, 0.0, 7.0], [-2.516, 1.586, 7.0], [-5.033, 3.172, 7.0], [-7.549, 4.758, 7.0], [-0.839, 3.965, 7.0], [-3.355, 5.551, 7.0]]}, "structure_after_dft": {"cell_A": [[0.0, 10.31, 0.0], [-10.904, 0.0, 0.0], [0.0, 0.0, 33.632]], "symbols": ["Zr", "Zr", "S", "S", "S", "S", "S", "S", "Zr", "Zr", "S", "S", "S", "S", "S", "S", "Zr", "Zr", "S", "S", "S", "S", "S", "S", "Zr", "Zr", "S", "S", "S", "S", "S", "S", "Zr", "Zr", "S", "S", "S", "S", "S", "S", "Zr", "Zr", "S", "S", "S", "S", "S", "S", "Ti", "Ti", "Ti", "Ti", "Ti", "Ti", "Ti", "Ti", "Ti", "Ti", "Ti", "Ti", "Ti", "N", "N", "N", "N", "N", "N", "N", "N", "N", "N", "N", "N", "N", "Ti", "Ti", "Ti", "Ti", "Ti", "Ti", "Ti", "Ti", "Ti", "Ti", "Ti", "Ti", "Ti", "N", "N", "N", "N", "N", "N", "N", "N", "N", "N", "N", "N", "N", "Ti", "Ti", "Ti", "Ti", "Ti", "Ti", "Ti", "Ti", "Ti", "Ti", "Ti", "Ti", "Ti", "N", "N", "N", "N", "N", "N", "N", "N", "N", "N", "N", "N", "N", "Ti", "Ti", "Ti", "Ti", "Ti", "Ti", "Ti", "Ti", "Ti", "Ti", "Ti", "Ti", "Ti", "N", "N", "N", "N", "N", "N", "N", "N", "N", "N", "N", "N", "N", "Ti", "Ti", "Ti", "Ti", "Ti", "Ti", "Ti", "Ti", "Ti", "Ti", "Ti", "Ti", "Ti", "N", "N", "N", "N", "N", "N", "N", "N", "N", "N", "N", "N", "N", "Ti", "Ti", "Ti", "Ti", "Ti", "Ti", "Ti", "Ti", "Ti", "Ti", "Ti", "Ti", "Ti", "N", "N", "N", "N", "N", "N", "N", "N", "N", "N", "N", "N", "N"], "positions_A": [[-6.853, 8.321, 24.62], [-5.137, 10.934, 21.852], [-6.999, 9.641, 20.375], [-5.037, 9.364, 26.19], [-6.83, 12.364, 20.471], [-5.032, 12.447, 26.271], [-6.897, 10.913, 23.742], [-5.031, 13.485, 22.838], [-6.842, 13.494, 24.703], [-4.924, 16.033, 21.854], [-6.867, 14.933, 20.335], [-5.03, 14.523, 26.27], [-6.684, 17.163, 20.355], [-5.025, 17.604, 26.19], [-6.806, 16.058, 23.703], [-5.031, 18.639, 22.776], [-3.208, 8.338, 24.62], [-1.378, 10.939, 21.864], [-3.38, 9.801, 20.355], [-1.398, 9.38, 26.187], [-3.196, 12.031, 20.335], [-1.392, 12.44, 26.264], [-3.256, 10.911, 23.703], [-1.423, 13.464, 22.865], [-3.22, 13.475, 24.703], [-1.379, 15.988, 21.801], [-3.234, 14.604, 20.472], [-1.4, 14.514, 26.262], [-3.06, 17.327, 20.37], [-1.393, 17.62, 26.206], [-3.164, 16.056, 23.741], [-1.385, 18.641, 22.766], [0.421, 8.33, 24.624], [2.222, 10.98, 21.802], [0.299, 9.8, 20.306], [2.236, 9.349, 26.206], [0.443, 12.406, 20.538], [2.242, 12.456, 26.262], [0.429, 10.917, 23.729], [2.264, 13.504, 22.865], [0.421, 13.484, 24.696], [2.219, 16.028, 21.863], [0.399, 14.562, 20.538], [2.234, 14.529, 26.264], [0.543, 17.168, 20.305], [2.24, 17.588, 26.187], [0.413, 16.051, 23.728], [2.228, 18.637, 22.766], [-6.746, 0.792, 18.355], [-9.25, 2.354, 17.737], [-0.015, -0.044, 17.876], [-2.499, 1.606, 17.772], [-5.032, 3.172, 17.691], [-7.566, 4.739, 17.772], [-10.05, 6.389, 17.877], [-0.815, 3.991, 17.737], [-3.318, 5.554, 18.355], [-5.86, 7.113, 17.772], [-8.338, 8.751, 17.718], [-1.728, 7.903, 17.719], [-4.204, 9.541, 17.773], [-7.99, 6.742, 17.759], [-10.485, 8.327, 17.713], [-1.29, 5.939, 17.805], [-3.795, 7.519, 17.734], [-6.27, 9.136, 17.735], [-8.774, 0.406, 17.806], [-0.445, 1.981, 17.755], [-2.076, 9.912, 17.759], [-4.666, 1.187, 17.788], [-7.136, 2.757, 17.733], [-9.62, 4.364, 17.754], [-2.929, 3.588, 17.733], [-5.399, 5.158, 17.788], [-6.291, 9.12, 15.668], [-8.807, 0.396, 15.668], [-10.485, 8.327, 15.668], [-2.097, 9.913, 15.668], [-4.613, 1.19, 15.668], [-7.13, 2.776, 15.668], [-9.646, 4.362, 15.668], [-0.419, 1.983, 15.668], [-2.936, 3.569, 15.668], [-5.452, 5.155, 15.668], [-7.968, 6.741, 15.668], [-1.258, 5.948, 15.668], [-3.774, 7.534, 15.668], [-7.549, 4.758, 15.695], [-10.065, 6.344, 15.695], [-0.839, 3.965, 15.695], [-3.355, 5.551, 15.695], [-5.871, 7.137, 15.695], [-8.388, 8.724, 15.695], [0.0, 0.0, 15.695], [-1.678, 7.93, 15.695], [-4.194, 9.517, 15.695], [-6.71, 0.793, 15.695], [-9.226, 2.379, 15.695], [-2.516, 1.586, 15.695], [-5.033, 3.172, 15.695], [-5.871, 7.137, 13.572], [-8.388, 8.724, 13.572], [-10.065, 6.344, 13.572], [-1.678, 7.93, 13.572], [-4.194, 9.517, 13.572], [-6.71, 0.793, 13.572], [-9.226, 2.379, 13.572], [-10.904, 10.31, 13.572], [-2.516, 1.586, 13.572], [-5.033, 3.172, 13.572], [-7.549, 4.758, 13.572], [-0.839, 3.965, 13.572], [-3.355, 5.551, 13.572], [-7.13, 2.776, 13.52], [-9.646, 4.362, 13.52], [-0.419, 1.983, 13.52], [-2.936, 3.569, 13.52], [-5.452, 5.155, 13.52], [-7.968, 6.741, 13.52], [-10.485, 8.327, 13.52], [-1.258, 5.948, 13.52], [-3.774, 7.534, 13.52], [-6.291, 9.12, 13.52], [-8.807, 0.396, 13.52], [-2.097, 9.913, 13.52], [-4.613, 1.19, 13.52], [-5.452, 5.155, 11.387], [-7.968, 6.741, 11.387], [-9.646, 4.362, 11.387], [-1.258, 5.948, 11.387], [-3.774, 7.534, 11.387], [-6.291, 9.12, 11.387], [-8.807, 0.396, 11.387], [-10.485, 8.327, 11.387], [-2.097, 9.913, 11.387], [-4.613, 1.19, 11.387], [-7.13, 2.776, 11.387], [-0.419, 1.983, 11.387], [-2.936, 3.569, 11.387], [-6.71, 0.793, 11.437], [-9.226, 2.379, 11.437], [0.0, 0.0, 11.437], [-2.516, 1.586, 11.437], [-5.033, 3.172, 11.437], [-7.549, 4.758, 11.437], [-10.065, 6.344, 11.437], [-0.839, 3.965, 11.437], [-3.355, 5.551, 11.437], [-5.871, 7.137, 11.437], [-8.388, 8.724, 11.437], [-1.678, 7.93, 11.437], [-4.194, 9.517, 11.437], [-5.033, 3.172, 9.31], [-7.549, 4.758, 9.31], [-9.226, 2.379, 9.31], [-0.839, 3.965, 9.31], [-3.355, 5.551, 9.31], [-5.871, 7.137, 9.31], [-8.388, 8.724, 9.31], [-10.065, 6.344, 9.31], [-1.678, 7.93, 9.31], [-4.194, 9.517, 9.31], [-6.71, 0.793, 9.31], [-10.904, 0.0, 9.31], [-2.516, 1.586, 9.31], [-6.291, 9.12, 9.279], [-8.807, 0.396, 9.279], [-10.485, 8.327, 9.279], [-2.097, 9.913, 9.279], [-4.613, 1.19, 9.279], [-7.13, 2.776, 9.279], [-9.646, 4.362, 9.279], [-0.419, 1.983, 9.279], [-2.936, 3.569, 9.279], [-5.452, 5.155, 9.279], [-7.968, 6.741, 9.279], [-1.258, 5.948, 9.279], [-3.774, 7.534, 9.279], [-4.613, 1.19, 7.286], [-7.13, 2.776, 7.286], [-8.807, 0.396, 7.286], [-0.419, 1.983, 7.286], [-2.936, 3.569, 7.286], [-5.452, 5.155, 7.286], [-7.968, 6.741, 7.286], [-9.646, 4.362, 7.286], [-1.258, 5.948, 7.286], [-3.774, 7.534, 7.286], [-6.291, 9.12, 7.286], [-10.485, 8.327, 7.286], [-2.097, 9.913, 7.286], [-5.871, 7.137, 7.1], [-8.388, 8.724, 7.1], [-10.065, 6.344, 7.1], [-1.678, 7.93, 7.1], [-4.194, 9.517, 7.1], [-6.71, 0.793, 7.1], [-9.226, 2.379, 7.1], [0.0, 0.0, 7.1], [-2.516, 1.586, 7.1], [-5.033, 3.172, 7.1], [-7.549, 4.758, 7.1], [-0.839, 3.965, 7.1], [-3.355, 5.551, 7.1]]}}], "notes_on_the_results": {"notes": ["in the first cell, the contact's top atoms have rearranged, by up to 0.51 Å over the learned potential's relaxation and DFT's, while the slab's underside was held flat, so the barriers and the step in the vacuum level include any change that this makes in the contact", "in the second cell, the contact's top atoms have rearranged, by up to 0.50 Å over the learned potential's relaxation and DFT's, while the slab's underside was held flat, so the barriers and the step in the vacuum level include any change that this makes in the contact", "a bond in the sheet has changed by over 10%, so the barriers only say where the free sheet's edges would lie"]}, "run_times": ["starting structure from the learned potential PET-MAD, 2 runs (178 to 204 atoms): 131 to 143 s each on 16 vCPUs (AMD EPYC, Intel Xeon).", "r²SCAN+rVV10 relaxation in our DFT code, 4 runs (178 to 204 atoms): 1,029 to 3,081 s each on 60 vCPUs (AMD EPYC).", "r²SCAN+rVV10 single point in our DFT code, 2 runs (178 to 204 atoms): 219 to 380 s each on 60 vCPUs (AMD EPYC).", "r²SCAN+rVV10 single points on the whole and its two parts in our DFT code, 2 runs (178 to 204 atoms): 223 to 316 s each on 60 vCPUs (AMD EPYC)."]}